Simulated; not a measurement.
{"formula": "Ge0.107Sn0.893S", "space_group": "Pnma", "property": "random alloy", "of": {"alloy": "Ge1-xSnxS", "x": 0.893}, "method": {"name": "r²SCAN+rVV10 on a special quasirandom cell of 112 atoms, at 0 K and without the entropy of mixing; the gap is HSE06's without spin–orbit coupling, self-consistent on one k-point, plus what a dense mesh adds in the end members, and with degenerate band edges averaged", "program": "The DFT code, and icet 4.0 for the arrangement", "known_error": "In our tests on 150 semiconductors to which it gave 1 to 4 eV, HSE06 missed the measured gap by 0.3 eV on average, and was up to about 1 eV too narrow in ionic ones; in 15 alloys, mostly of tetrahedral semiconductors, its bowing was 0.2 eV off on average."}, "notes": ["A point with no name holds a band edge of an end member, and in the alloy may lie on a valley's slope.", "The gap with spin–orbit coupling is HSE06's, less the 0.02 eV that the coupling takes from the end members' gaps in r²SCAN+rVV10, in proportion.", "The distances are means over each shared site's 3 nearest atoms.", "The formation energy is relative to grey Sn, diamond Ge and orthorhombic S₈.", "Coordinates of k are in the reciprocal axes of the conventional cell."], "values": {"band_gap_eV": 1.24, "band_gap_with_spin_orbit_eV": 1.22, "gap_type": "indirect", "valence_top_at": "near k = (0, 0, 0.46)", "conduction_bottom_at": "near k = (0, 0.32, 0)", "least_direct_gap_eV": 1.57, "gaps_to_the_conduction_edge_at_other_points_eV": {"Γ": 1.52, "near k = (0, 0.38, 0.22)": 1.56, "near k = (0, 0.48, 0.09)": 1.64}, "bowing_at_this_x_eV": 0.13, "end_members_gaps_in_this_structure_eV": {"GeS": 1.7, "SnS": 1.18}, "mixing_energy_meV_per_atom": 2.4, "interaction_parameter_eV_per_shared_site": 0.05, "formation_energy_eV_per_atom": -0.494, "density_g_per_cm3": 5.0, "volume_Å3_per_atom": 24.23, "volume_above_vegards_law_percent": 0.2, "mean_nearest_neighbour_distances_Å": {"Ge–S": 2.44, "Sn–S": 2.64}}, "structure": {"cell": {"a": 11.125, "b": 3.919, "c": 4.445}, "sites": [[{"Ge": 0.107, "Sn": 0.893}, "4c", 0.1193, 0.25, 0.1304], ["S", "4c", 0.3497, 0.25, 1.0137]], "relaxed_in": "r²SCAN+rVV10", "starting_structure": "one between the relaxed GeS and SnS, both begun in the structure of GeS, which is a measured one from the Crystallography Open Database"}, "ground_state": {"method": "r²SCAN+rVV10", "program": "dft", "energy_above_hull_meV_per_atom": 5}, "notes_on_the_results": {"notes": ["The bowing is of the gap from near k = (0, 0, 0.46) to near k = (0, 0.32, 0), which is 1.91 eV in GeS and 1.18 in SnS.", "The structure is the supercell's average, in GeS's symmetry, and the atoms lie up to 0.20 Å from its sites. A learned potential took the relaxation's first steps, and DFT finished it."]}, "run_times": {"this_property": ["r²SCAN+rVV10 single point, 4 runs (8 atoms): from 9 s (60 k-points, spin-polarised) to 15 s (50 k-points, spin-polarised) on 4 vCPUs, summing to 45 s.", "r²SCAN+rVV10 relaxation, 3 runs (8 atoms): from 16 s (60 k-points, 9 steps) to 24 s (240 k-points, 7 steps) on 4 vCPUs, summing to 57 s.", "r²SCAN+rVV10 relaxation, 2 runs: 13 s (8 atoms, 210 k-points, 9 steps) and 4.5 min (112 atoms, 2×2×2 k-mesh, 8 steps) on 16 vCPUs (AMD EPYC).", "r²SCAN+rVV10 single point with band energies, 8 runs (8 atoms): from 5 s (60 k-points, bands at 14 k-points) to 14 s (50 k-points, bands at 91 k-points) on 4 vCPUs, summing to 68 s.", "r²SCAN+rVV10 single point with band energies (112 atoms, 1 k-point, bands at 8 k-points): 73 s on 16 vCPUs (AMD EPYC).", "The learned potential PET-MAD, first guess at the structure, which DFT may not use (8 atoms): 10 s on 4 vCPUs (Intel Xeon).", "The learned potential PET-MAD, relaxations of the shaken end members, with the choice of their supercell (112 atoms): 66 s on 4 vCPUs (AMD EPYC).", "HSE06 single point with band energies, 4 runs (8 atoms, bands at 6 k-points): from 26 s (72 k-points) to 32 s (14 k-points) on 16 vCPUs (AMD EPYC), summing to 1.9 min.", "icet and the learned potential PET-MAD, search for a special quasirandom structure, and its relaxation to start DFT from (112 atoms): 86 s on 4 vCPUs (AMD EPYC).", "r²SCAN+rVV10+SOC single point with band energies, 2 runs (8 atoms, 14 k-points, bands at 6 k-points): 12 to 13 s each on 4 vCPUs (AMD EPYC).", "HSE06 single point with unfolded bands (112 atoms, 1 k-point, bands at 6 k-points): 60 min on 32 vCPUs (AMD EPYC).", "Together these used 34 vCPU-hours.", "Its runs, timed or not, include those on its pure end members."]}}